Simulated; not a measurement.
{"formula": "Mg3ZnO4", "space_group": "P-43m", "property": "point defect", "of": {"defect": "interstitial O"}, "method": {"name": "r²SCAN supercell at one k-point, searched from several starting structures in PBEsol, relaxed in VASP, given its energies by single points in our DFT code, corrected for its size, and set against HSE06's band edges", "program": "VASP 6.6.1 for the supercells' structures, with our DFT code for their energies, our DFT code for the band edges and the permittivity, and pydefect 0.10.1 for the correction", "known_error": "This sort of defect wasn't checked systematically, but donors' levels deeper than 0.1 eV were 0.4 eV from measured ones on average, and anion vacancies' 0.6 eV; formation energies were 0.5 eV off for Schottky and Frenkel pairs, nearly all in halides, and a like calculation of neutral oxygen vacancies was 0.8 eV off. All those tests but the oxygen vacancies' had VASP's energies for the supercells, and not our DFT code's. The cells weren't relaxed again in our DFT code, which would usually change the energies only slightly. A capture's relaxation and emission peak are more sensitive to that."}, "notes": ["The remaining notes are on the crystal's structure and ground state.", "The gap in r²SCAN is typically 20 to 30% too narrow, by our tests."], "caution": "Some of these results are doubtful; see the notes after them.", "values": {"host_band_gap_eV": 4.45, "stable_charges": [1, 0, -2], "further_charges_may_be_stable": true, "transition_levels": [{"charges": "+1/0", "above_valence_band_eV": 0.84, "below_conduction_band_eV": 3.61}, {"charges": "0/-2", "above_valence_band_eV": 3.78, "below_conduction_band_eV": 0.67}], "formation_energy_with_fermi_level_at_valence_band_top_eV": {"+1": 1.64, "0": 2.48, "-1": 6.29, "-2": 10.05}, "formation_energy_with_fermi_level_in_mid_gap_eV": 2.48, "growth_for_these_energies": {"favours_the_defect": "most", "chemical_potentials_from_elements_at_0_K_eV": {"O": -1.1}, "in_equilibrium_with": ["the phases into which the crystal would decompose, in its place", "O₂ gas at 1000 K and 1 bar"]}, "opposite_growth": {"chemical_potentials_from_elements_at_0_K_eV": {"O": -3.27}, "in_equilibrium_with": ["the phases into which the crystal would decompose, in its place", "elemental Zn", "solid ZnO from the Materials Project"], "adds_to_formation_energy_eV": 2.17}, "unpaired_electrons": {"+1": 1, "0": 0, "-2": 0}, "capture_of_a_carrier": {"charge_before": 1, "captures": "electron", "zero_phonon_line_eV": 3.61, "relaxation_energy_eV": null, "mean_phonon_energy_meV": null, "huang_rhys_factor": null, "classical_barrier_to_nonradiative_capture_eV": null, "emission_peak_if_radiative_eV": null, "emission_width_at_300_K_eV": null}}, "structure": {"cell": {"a": 4.557}, "sites": [["Mg", "3c", 0, 0.5, 0.5], ["Zn", "1a", 0, 0, 0], ["O", "4e", 0.2518, 0.2518, 0.2518]], "relaxed_in": "r²SCAN", "starting_structure": "a calculated one from the Alexandria database"}, "ground_state": {"method": "r²SCAN", "program": "our DFT code", "energy_above_hull_meV_per_atom": 107, "magnetic_order": "none"}, "notes_on_the_results": {"notes": ["Charges from +2 to −2 were calculated, in a supercell of 72 atoms whose images lie 10.2 Å apart. There, at one mean-value k-point, away from Γ, VASP relaxed 18 defect structures with PBEsol, and then, with r²SCAN, the best at each charge that the defect held. A relaxation stops, often at its first step in the second functional, once it is predicted to gain under 4 meV more in the first or 8 meV in the second, and that gain is counted. One that runs out of steps may have up to 50 meV left. The size correction (after Kumagai and Oba) uses a static permittivity of 6.3.", "Aligned by the mean electrostatic potential, HSE06's valence-band top lies 0.87 eV below r²SCAN's, and its conduction-band bottom 0.23 eV above r²SCAN's, whose gap is 3.36 eV with the supercell's settings. Unless it is said below, a deep level stays put while those edges move, so its depth changes by that edge's shift.", "The formation energies and levels are from single points in our DFT code with r²SCAN, at the same k-point, on the structures that VASP relaxed: the perfect cell's and the defect's at charges of +1, 0, −1 and −2. The elements' energies are our DFT code's too, as the chemical potentials are. The structures, the spins, the orbitals that decide which states count and the relaxation that follows a capture are VASP's. So are r²SCAN's own gap and band edges above. Any other structure's energy is VASP's, plus the two codes' difference at the nearest of those charges.", "The level (0/−2) takes more than one electron at once, but there the charge −1 lies 0.03 eV higher, so near that a negative U isn't shown.", "At a charge of −2, it has 1 Zn at 1.84 Å and 3 Mg at 1.86 Å. At a charge of 0, it has 1 O at 1.52 Å, and one O atom has moved 0.8 Å away from it. At a charge of +1, with one unpaired electron and 49% of the atoms' spin on two O, it has 1 O at 1.46 Å, and one O atom has moved 0.8 Å away from it.", "These energies put the crystal 107 meV per atom above its competing phases of other formulas, so it is taken as level with them, which narrows the chemical potentials' range or fixes them. From its element at 0 K, whatever else that would form, it costs 1.10 eV less.", "At a charge of +1 the defect can capture an electron from the conduction-band bottom, which frees 3.61 eV. The energy that the atoms then give to phonons is too sensitive to the small forces that were left on the initial structure, so it isn't given, and nor is what follows from it. Any error in HSE06's gap passes into these energies.", "O₂ is taken as no richer than at 1000 K and 1 bar, and all else is at 0 K. No growth is in equilibrium with so unstable a crystal. Its own atoms' chemical potentials are on average 0.11 eV higher than those that are used, and one element's may be many times that, which would shift the formation energies, but not the levels.", "The level (+1/0) lies inside r²SCAN's own valence band, and would leave the gap if it moved with that edge to HSE06's. Each charge's spin was chosen at a k-point that splits degenerate levels, and in PBEsol unless another came close there, so a higher one may be the true one. Only its likeliest places were calculated, so a lower one may have been missed. Only the nearest neighbours are listed, so longer bonds may be left out. HSE06 often makes so wide a gap too narrow, by a few tenths of an eV or, in the widest, by over 2 eV, so levels may lie further from one edge or both than is given, and one just inside the true gap may be missed. The edges' error also passes into the formation energies of charged states, and of those with a shallow or localised carrier.", "The remaining notes are on the crystal's structure and ground state.", "Another structure of this formula, one from the Materials Project in space group Pm-3m, lies 85 meV per atom below the crystal."]}, "run_times": {"this_property": ["Our DFT code, r²SCAN single point (8 atoms, 5×5×5 k-mesh): 5 s on 4 vCPUs (AMD EPYC).", "Our DFT code, HSE06 single point with band energies (8 atoms, 54 k-points, bands at 1 k-point): 9 s on 16 vCPUs (AMD EPYC).", "Our DFT code, r²SCAN single point with band energies (8 atoms, 256 k-points, bands at 4 k-points): 7 s on 4 vCPUs (AMD EPYC).", "Our DFT code, r²SCAN DFPT Γ-point phonons, permittivity and Born charges with their ground state (8 atoms, 5×5×5 k-mesh, further k-points of its own for the field's response): 24 s on 4 vCPUs (AMD EPYC).", "pydefect, finite-size charge corrections, 18 runs: 2 to 3 s each on 4 vCPUs (AMD EPYC), summing to 42 s.", "Our DFT code, r²SCAN single point, 5 runs (1 k-point): from 18 s (73 atoms, charged cell) to 42 s (72 atoms) on 4 vCPUs (Intel Xeon), summing to 2.5 min.", "Its runs, timed or not, include those on the perfect crystal, and any on an element, but not those behind its hull of competing phases."]}}